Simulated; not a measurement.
{"formula": "P", "space_group": "Cmce", "property": "point defect", "of": {"defect": "Se on P's site"}, "method": {"name": "HSE06 supercell at one k-point, with the atoms relaxed from where r²SCAN+rVV10 left them after a search in PBEsol, and corrected for its size, with r²SCAN+rVV10's changes of energy in a larger supercell of 96 atoms", "program": "VASP 6.6.1, with our DFT code for the band gap and the permittivities, our DFT code for the step to the valence-band top and the gap's change on relaxing, and pydefect 0.10.1 for the correction", "known_error": "Twenty donors' levels were 0.13 eV from measured ones on average, but the eight deeper than 0.1 eV were 0.3 off and the worst 1.2; those tests had no larger supercell, no relaxation in the hybrid and no host whose gap r²SCAN closes. Any check of this hybrid's levels against measurement, here or in the notes, used r²SCAN's step from the supercell's highest filled level to the valence-band top. None was repeated with the hybrid's own step, which is used here. That step is calculated in our DFT code, and is taken to be the same in VASP."}, "notes": ["Charges from +1 to −1 were calculated, in a supercell of 48 atoms whose images lie 9.9 Å apart. There, at one mean-value k-point, away from Γ, VASP relaxed eight defect structures with PBEsol, and then, with r²SCAN+rVV10, the best at each charge that the defect held. A relaxation stops, often at its first step in the second functional, once it is predicted to gain under 4 meV more in the first or 8 meV in the second, and that gain is counted. One that runs out of steps may have up to 50 meV left. The size correction (after Kumagai and Oba) uses a static permittivity of 7.0 to 13.4 by axis, from our DFT code's perturbation theory with r²SCAN. That functional gives this crystal next to no gap, so the permittivity is a rough one, from a coarse k-mesh that avoids the points of high symmetry, and with the response to a field in HSE06.", "Only the nearest neighbours are listed, so longer bonds may be left out."], "caution": "Some of these results are doubtful; see the notes after them.", "values": {"host_band_gap_eV": 0.53, "stable_charges": [1, 0, -1], "transition_levels": [{"charges": "+1/0", "above_valence_band_eV": 0.16, "below_conduction_band_eV": 0.38}, {"charges": "0/-1", "above_valence_band_eV": 0.48, "below_conduction_band_eV": 0.06}], "capture_of_a_carrier": {"charge_before": 1, "captures": "electron", "zero_phonon_line_eV": 0.38, "relaxation_energy_eV": null, "mean_phonon_energy_meV": null, "huang_rhys_factor": null, "classical_barrier_to_nonradiative_capture_eV": null, "emission_peak_if_radiative_eV": null, "emission_width_at_300_K_eV": null}}, "structure": {"cell": {"a": 3.302, "b": 10.695, "c": 4.467}, "sites": [["P", "8f", 0, 0.0991, 0.0851]], "relaxed_in": "r²SCAN+rVV10", "starting_structure": "a measured one from the Crystallography Open Database"}, "ground_state": {"method": "r²SCAN+rVV10", "program": "our DFT code", "energy_above_hull_meV_per_atom": 0, "magnetic_order": "none"}, "notes_on_the_results": {"notes": ["VASP then relaxed the perfect cell and three of the defect's structures in HSE06, on the same lattice but without dispersion forces. The perfect cell's atoms moved by up to 0.01 Å, which gained 0.04 eV, and the defect's structures were given the same moves beforehand. The valence-band top is the perfect cell's highest level, moved by HSE06's own step from its k-point to the true top. The gap of 0.53 eV is HSE06's by our DFT code on r²SCAN's structure, plus the 0.13 eV by which relaxing widened it in the crystal's own cell. The step from the perfect cell's highest filled level to the valence-band top is 0.75 eV, by two HSE06 runs in our DFT code: the relaxed perfect supercell at its one k-point, and the crystal's own cell on a k-mesh, with its atoms given that part of the supercell's moves which keeps the crystal's symmetry. Having only one k-point shifts that level, usually downwards through the exact exchange, and counting the step from it cancels that error.", "With r²SCAN+rVV10, VASP also relaxed the states that are stable or nearly so in a larger supercell, of 96 atoms whose images lie 13.3 Å apart, and corrected them likewise. That changed their energies by +0.05 eV at +1, 0.00 eV at 0 and +0.09 eV at −1. HSE06 wasn't run in that cell, and its energies at those charges are given the same changes.", "As the Fermi level rises through the gap, the defect's charge goes from +1 to 0, then −1. (+1/0) lies 0.16 eV above the valence-band top and 0.38 eV below the conduction-band bottom. (0/−1) lies 0.48 eV above the valence-band top and 0.06 eV below the conduction-band bottom.", "Counting from the valence-band top, the study from r²SCAN+rVV10's energies, in HSE06's gap of 0.40 eV on r²SCAN's structure, has (+1/0) at 0.12 eV.", "At a charge of +1, it has 3 P at 2.32 to 2.42 Å, where P had 3 P at 2.22 Å. At a charge of 0, with one unpaired electron and 76% of the atoms' spin on one P and one Se, it has 2 P at 2.29 Å, where P had 3 P at 2.22 Å. At a charge of −1, it has 2 P at 2.28 Å, where P had 3 P at 2.22 Å, and lies 0.5 Å off the site.", "The defect's own relaxation in HSE06 gained 0.01 eV at +1, 0.02 eV at 0 and 0.02 eV at −1.", "At a charge of +1 the defect can capture an electron from the conduction-band bottom, which frees 0.38 eV. The energy that the atoms then give to phonons is uncertain, since before they move the captured carrier may lie partly in a band, so it isn't given, and nor is what follows from it. Any error in HSE06's gap passes into these energies. In our one test, HSE06 put the emission of C in GaN 0.6 eV too low.", "The level (0/−1) lies so near the conduction-band bottom that the charge −1 may not be stable.", "The remaining notes are on the crystal's structure and ground state.", "The ground state's bands, in r²SCAN+rVV10, touch or overlap only slightly, and that functional can close a real gap."]}, "run_times": {"this_property": ["Our DFT code, r²SCAN single point, 2 runs (4 atoms): 2 s (144 k-points) and 6 s (2,646 k-points) on 4 vCPUs (AMD EPYC).", "Our DFT code, r²SCAN single point with band energies, 3 runs (4 atoms): from 3 s (576 k-points, bands at 4 k-points) to 6 s (576 k-points, bands at 429 k-points) on 4 vCPUs (AMD EPYC), summing to 12 s.", "Our DFT code, r²SCAN single point with band energies (4 atoms, 576 k-points, bands at 1,475 k-points): 5 s on 16 vCPUs (AMD EPYC).", "Our DFT code, HSE06 single point with band energies, 2 runs (4 atoms, 300 k-points): 18 s (bands at 2 k-points) and 21 s (bands at 4 k-points) on 16 vCPUs (AMD EPYC).", "Our DFT code, r²SCAN DFPT permittivity and Born charges with their ground state, stopped by an error (4 atoms, 135 k-points): 3 s on 16 vCPUs (AMD EPYC).", "Our DFT code, HSE06 DFPT permittivity and Born charges with their ground state (4 atoms, 135 k-points): 2.9 min on 16 vCPUs (AMD EPYC).", "Our DFT code, r²SCAN DFPT Γ-point phonons with their ground state (4 atoms, 135 k-points): 45 s on 4 vCPUs (AMD EPYC).", "pydefect, finite-size charge corrections, 12 runs: 2 to 3 s each on 4 vCPUs (AMD EPYC), summing to 30 s.", "Our DFT code, HSE06 single point of the perfect supercell for the step to the valence-band top (48 atoms, 1 k-point): 11 s on 16 vCPUs (Intel Xeon).", "Our DFT code, HSE06 single point with band edges, on the relaxed atoms, for the step to the valence-band top (4 atoms, 240 k-points): 60 s on 16 vCPUs (Intel Xeon).", "Our DFT code, HSE06 single point with band edges for the step to the valence-band top (4 atoms, 240 k-points): 45 s on 16 vCPUs (Intel Xeon).", "Its runs, timed or not, include those on the perfect crystal, and the semilocal search for the defect's structures."]}}